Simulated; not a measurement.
{"material": "SrPtSb", "space_group": "P-6m2 (187)", "method": "Plane-wave PAW DFT in our DFT code, on a perfect, fully ordered crystal, which may really be disordered, or stable only at another pressure or temperature. The main method, r²SCAN, relaxed it at 0 K within its space group, and searched its primitive cell for a lower electronic or magnetic state. Its Fermi surface is in r²SCAN, PBEsol, LAK (the meta-GGA of Lebeda, Aschebrock and Kümmel), HSE06 and r²SCAN with spin–orbit coupling, all from that structure and any moments, with no further search. Spin–orbit coupling is left out unless it's named. The interpolated bands were cut into sheets at a row of energies, for a thermal mean at 295 K, and Chambers's formula was summed over the electrons' semiclassical orbits on them, without magnetic breakdown. Except in any section on phonons, the scattering isn't calculated. Every state is assumed to have either the same mean free path λ or the same relaxation time, whose size then cancels from the weak-field Hall coefficient.", "definitions": "The Hall tensor R is that of E = (R B) × J, and is negative for electrons. Its mean is a third of its trace. The Hall density is 1/|eR|, from that mean, and counts the carriers only for a single round pocket. ρλ is the resistivity times an equal path, and its mean is that of the mean conductivity. The Hall mobility is the size of the mean R over the mean resistivity, so in an anisotropic metal it mixes directions. It's left out where the anisotropy is extreme, or puts it above the mobility for every choice of axes. The ballistic conductance is per area of the named plane. x lies along a, y in the plane of a and b, and z at right angles to both.", "tests": "Our tests, as shares of a Hall tensor's largest component (or of 0.5e-10 m³/C, if that is more), for assumed scattering: in the main method, finer meshes and sheets moved about 4,000 metals' tensors at 0 K by a median 0.3%, about one in 100 by over 10%, and the worst by 56%. Our own sum over the triangles stands in for the orbits where the usual sheets failed, where ρλ differs over tenfold between directions, or where the tensors at 0 and 295 K lie very far apart. In PBEsol, VASP with BoltzTraP2 repeated 131 cells of up to 8 atoms within a median 2.5% for equal paths and 5% for equal times, though a tenth were over about 20% off, and the worst 73%. The finer settings moved the mean transverse magnetoresistance at 100 T nm by a median 0.3% of itself and up to 20%, where it's over 0.001%. HSE06's k-mesh is twice as coarse as the others', and neither it nor the phonons' meshes were tested.", "lab_check": "Our Hall coefficients missed their lab check, which was fixed beforehand for equal paths. In 15 nonmagnetic compounds at room temperature, two of them silicides and none an aluminide, the main method's differed from the measured ones by a median 59%, with one sign wrong, and 5 of 14 elements' signs were wrong too. For equal times the compounds' differed by 57%, with no sign wrong. With the phonons' own scattering they differed by 39%, with no sign wrong, in the 14 that gave a value. Most of the measurements are of films or were read off figures, and three doubtful ones were left out. Other studies of three of our worst misses, which we looked for only afterwards, differ from those used by up to tenfold and lie nearer to ours, so these figures may overstate our errors up to twofold.", "doubts": ["Dispersion may matter to its structure, and was left out, so any weakly bound layers or chains may lie too far apart.", "Some of these results are doubtful; see the notes after them."], "with_the_phonons'_scattering": {"method": "The linearised Boltzmann equation was solved at 295 K, at each functional's own 0 K lattice and without spin–orbit coupling, with harmonic phonons and their couplings from density-functional perturbation theory. It leaves out thermal expansion, anharmonicity, defects and all other scattering. The mean free path is ρλ over the resistivity, averaged over three axes.", "by_method": {"r²SCAN": {"Hall_coefficient_1e-10_m3_C": {"field along a": 2.59, "field along c": 5.7, "mean": 3.63}, "resistivity_uohm_cm": {"along a": 18.3, "along c": 109.0, "mean": 25.4}, "mean_free_path_nm": 5.78, "Hall_mobility_cm2_V_s": 14.0, "cell_lengths_A": [4.525, 4.525, 4.57]}, "PBEsol": {"Hall_coefficient_1e-10_m3_C": {"field along a": 2.3, "field along c": 5.78, "mean": 3.46}, "resistivity_uohm_cm": {"along a": 19.7, "along c": 103.0, "mean": 27.0}, "mean_free_path_nm": 5.41, "Hall_mobility_cm2_V_s": 13.0, "cell_lengths_A": [4.509, 4.509, 4.459]}, "RPBE": {"Hall_coefficient_1e-10_m3_C": {"field along a": 2.59, "field along c": 5.51, "mean": 3.56}, "resistivity_uohm_cm": {"along a": 22.5, "along c": 119.0, "mean": 30.8}, "mean_free_path_nm": 4.99, "Hall_mobility_cm2_V_s": 12.0, "cell_lengths_A": [4.597, 4.597, 4.659]}}, "the_resistivity's_lab_check": "This method missed its lab check. At room temperature the main method differed from the measured phonon-limited resistivities of 10 compounds by a factor of 1.6 on average (7 too low). Studies of one compound can differ by 70%. It differed from 16 less certain values, most of which include defects' resistance, by a factor of 1.9 on average (15 too low)."}, "Hall_coefficient_at_295_K_for_assumed_scattering_1e-10_m3_C": {"r²SCAN": {"equal_mean_free_paths": {"field along a": 3.51, "field along c": 4.42, "mean": 3.81}, "equal_relaxation_times": {"field along a": 2.2, "field along c": 6.38, "mean": 3.59}}, "PBEsol": {"equal_mean_free_paths": {"field along a": 3.35, "field along c": 4.48, "mean": 3.73}, "equal_relaxation_times": {"field along a": 2.15, "field along c": 6.4, "mean": 3.57}}, "LAK": {"equal_mean_free_paths": {"field along a": 3.4, "field along c": 4.46, "mean": 3.76}, "equal_relaxation_times": {"field along a": 2.14, "field along c": 6.61, "mean": 3.63}}, "HSE06": {"equal_mean_free_paths": {"field along a": 3.31, "field along c": 4.49, "mean": 3.71}, "equal_relaxation_times": {"field along a": 2.04, "field along c": 6.25, "mean": 3.44}}, "r²SCAN with spin–orbit coupling": {"equal_mean_free_paths": {"field along a": 3.5, "field along c": 4.29, "mean": 3.76}, "equal_relaxation_times": {"field along a": 2.15, "field along c": 6.2, "mean": 3.5}}}, "its_mean_for_equal_paths": {"sign": "All 5 methods with a value have it positive, though they share that assumption.", "range_across_methods_1e-10_m3_C": 0.1, "as_percent_of_their_mean_size": 2.7}, "from_that_mean": {"r²SCAN": {"sign": "as of holes", "Hall_density_1e22_per_cm3": 1.64, "Hall_density_per_atom": 0.442, "Hall_mobility_for_each_nm_of_path_cm2_V_s": 2.33}, "PBEsol": {"sign": "as of holes", "Hall_density_1e22_per_cm3": 1.67, "Hall_density_per_atom": 0.452, "Hall_mobility_for_each_nm_of_path_cm2_V_s": 2.27}, "LAK": {"sign": "as of holes", "Hall_density_1e22_per_cm3": 1.66, "Hall_density_per_atom": 0.449, "Hall_mobility_for_each_nm_of_path_cm2_V_s": 2.29}, "HSE06": {"sign": "as of holes", "Hall_density_1e22_per_cm3": 1.68, "Hall_density_per_atom": 0.455, "Hall_mobility_for_each_nm_of_path_cm2_V_s": 2.27}, "r²SCAN with spin–orbit coupling": {"sign": "as of holes", "Hall_density_1e22_per_cm3": 1.66, "Hall_density_per_atom": 0.448, "Hall_mobility_for_each_nm_of_path_cm2_V_s": 2.31}}, "by_band_in_r²SCAN_for_equal_paths": {"about": "The bands near the Fermi level, upwards in energy, but for those with next to no part. Two that a screw axis sticks together on a face of the zone count as one.", "bands": [{"percent_of_the_conductivity": 21.2, "part_of_the_mean_Hall_coefficient_1e-10_m3_C": 0.807}, {"percent_of_the_conductivity": 78.8, "part_of_the_mean_Hall_coefficient_1e-10_m3_C": 3.01}]}, "magnetoresistance": {"about": "The rise of the resistivity in a field, in % and to no finer than 0.001, for equal paths. It depends only on the field times the path. A mean is over fields and currents along x, y and z. These values have no lab check.", "transverse_mean": {"r²SCAN": {"100 T nm": 0.13, "1000 T nm": 8.3}, "PBEsol": {"100 T nm": 0.14, "1000 T nm": 8.5}, "LAK": {"100 T nm": 0.13, "1000 T nm": 8.1}, "HSE06": {"100 T nm": 0.13, "1000 T nm": 8.2}, "r²SCAN with spin–orbit coupling": {"100 T nm": 0.24, "1000 T nm": 9.0}}, "longitudinal_mean": {"r²SCAN": {"100 T nm": 0.034, "1000 T nm": 2.0}, "PBEsol": {"100 T nm": 0.038, "1000 T nm": 2.1}, "LAK": {"100 T nm": 0.033, "1000 T nm": 2.0}, "HSE06": {"100 T nm": 0.031, "1000 T nm": 1.9}, "r²SCAN with spin–orbit coupling": {"100 T nm": 0.036, "1000 T nm": 2.1}}, "in_r²SCAN_at_100_T_nm": {"field along x": {"current along x": 0.038, "current along y": 0.046, "current along z": 0.15}, "field along y": {"current along x": 0.046, "current along y": 0.039, "current along z": 0.15}, "field along z": {"current along x": 0.19, "current along y": 0.19, "current along z": 0.025}}}, "Fermi_surface": {"r²SCAN": {"rho_lambda_1e-16_ohm_m2": {"along a": 13.5, "along c": 28.9, "mean": 16.4}, "mean_speed_1e5_m_s": 7.66, "ballistic_conductance_1e15_S_m2": {"(0001)": 0.257, "(10-10)": 0.498, "(11-20)": 0.52, "(10-11)": 0.448}}, "PBEsol": {"rho_lambda_1e-16_ohm_m2": {"along a": 13.6, "along c": 27.6, "mean": 16.4}, "mean_speed_1e5_m_s": 7.18, "ballistic_conductance_1e15_S_m2": {"(0001)": 0.268, "(10-10)": 0.495, "(11-20)": 0.516, "(10-11)": 0.449}}, "LAK": {"rho_lambda_1e-16_ohm_m2": {"along a": 13.6, "along c": 28.1, "mean": 16.4}, "mean_speed_1e5_m_s": 7.74, "ballistic_conductance_1e15_S_m2": {"(0001)": 0.262, "(10-10)": 0.495, "(11-20)": 0.517, "(10-11)": 0.448}}, "HSE06": {"rho_lambda_1e-16_ohm_m2": {"along a": 13.6, "along c": 27.4, "mean": 16.3}, "mean_speed_1e5_m_s": 8.7, "ballistic_conductance_1e15_S_m2": {"(0001)": 0.262, "(10-10)": 0.495, "(11-20)": 0.516, "(10-11)": 0.451}}, "r²SCAN with spin–orbit coupling": {"rho_lambda_1e-16_ohm_m2": {"along a": 13.3, "along c": 29.2, "mean": 16.3}, "mean_speed_1e5_m_s": 7.53, "ballistic_conductance_1e15_S_m2": {"(0001)": 0.255, "(10-10)": 0.504, "(11-20)": 0.524, "(10-11)": 0.451}}}, "at_0_K": {"Hall_coefficient_1e-10_m3_C": {"r²SCAN": {"equal_mean_free_paths": {"field along a": 3.5, "field along c": 4.41, "mean": 3.8}, "equal_relaxation_times": {"field along a": 2.2, "field along c": 6.38, "mean": 3.59}}}, "largest_change_of_a_component_with_finer_meshes_and_sheets_in_r²SCAN": {"equal_mean_free_paths": {"1e-10_m3_C": 0.005, "percent_of_the_largest_component": 0.1}, "equal_relaxation_times": {"1e-10_m3_C": 0.018, "percent_of_the_largest_component": 0.3}}}, "copper_calculated_likewise": {"Hall_coefficient_at_295_K_1e-10_m3_C": {"with_the_phonons'_scattering": {"r²SCAN": -0.399, "PBEsol": -0.389, "RPBE": -0.477}, "equal_mean_free_paths": {"r²SCAN": -0.357, "PBEsol": -0.358, "LAK": -0.35, "HSE06": -0.375}, "equal_relaxation_times": {"r²SCAN": -0.452, "PBEsol": -0.453, "LAK": -0.444, "HSE06": -0.472}}, "transverse_magnetoresistance_at_100_T_nm_percent": {"r²SCAN": 0.027, "PBEsol": 0.027, "LAK": 0.027, "HSE06": 0.028}}, "structure_in_r²SCAN": {"conventional_cell": {"lengths_A": [4.5253, 4.5253, 4.5697], "angles_deg": [90.0, 90.0, 120.0]}, "primitive_vectors_A": [[4.5253, 0.0, 0.0], [-2.2626, 3.919, 0.0], [0.0, 0.0, 4.5697]], "fractional_sites": [["Sr", 0.0, 0.0, 0.0], ["Pt", 0.3333, 0.6667, 0.5], ["Sb", 0.6667, 0.3333, 0.5]]}, "notes_on_the_results": {"doubts": ["In r²SCAN its ρλ differs 2.1-fold between directions, so a polycrystal's Hall coefficient can lie far from this mean."]}, "run_times": ["r²SCAN relaxation of the crystal, with a search for lower electronic states, in our DFT code (3 atoms): 41 s on 32 vCPUs (AMD EPYC).", "r²SCAN Fermi sheets at 295 K, with their orbits in a magnetic field, in our DFT code (3 atoms): 32 s on 16 vCPUs (Intel Xeon).", "r²SCAN Fermi sheets at 0 K, with their orbits in a magnetic field, in our DFT code, 2 runs (3 atoms): 9 to 44 s each on 16 vCPUs (AMD EPYC, Intel Xeon).", "PBEsol Fermi sheets at 295 K, with their orbits in a magnetic field, in our DFT code (3 atoms): 55 s on 16 vCPUs (AMD EPYC 9755).", "LAK Fermi sheets at 295 K, with their orbits in a magnetic field, in our DFT code (3 atoms): 35 s on 16 vCPUs (Intel Xeon).", "HSE06 Fermi sheets at 295 K, with their orbits in a magnetic field, in our DFT code (3 atoms): 44 s on 16 vCPUs (Intel Xeon).", "r²SCAN with spin–orbit coupling Fermi sheets at 295 K, with their orbits in a magnetic field, in our DFT code (3 atoms): 125 s on 16 vCPUs (Intel Xeon).", "r²SCAN phonons and their Hall coefficient, in our DFT code (3 atoms): 472 s on 32 vCPUs (AMD EPYC).", "PBEsol relaxation of the crystal, with a search for lower electronic states, in our DFT code (3 atoms): 94 s on 32 vCPUs (Intel Xeon).", "PBEsol phonons and their Hall coefficient, in our DFT code (3 atoms): 197 s on 32 vCPUs (AMD EPYC).", "RPBE relaxation of the crystal, with a search for lower electronic states, in our DFT code (3 atoms): 83 s on 32 vCPUs (AMD EPYC).", "RPBE phonons and their Hall coefficient, in our DFT code (3 atoms): 212 s on 32 vCPUs (AMD EPYC)."]}